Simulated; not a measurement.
{"subject": "A step of wet etching: the Si–Ge bond of Si(GeH₃)₂F–GeH₃, attacked in water by H₂O₂, as an oxidant, with 3 further water molecules", "context": "The cluster is a free molecule that stands for one site of SiGe, with no lattice to hold it. The etchant is met in peroxide baths. Clusters and etchants are crossed systematically, so this needn't be a workable etch, and one step's rate isn't a film's etch rate.", "cluster_smiles": "F[Si:1]([GeH3])([GeH3])[GeH3:2]", "etchant_smiles": "[OH:3][OH:4]", "numbered_atoms": "1 is the centre, 2 leaves it, and 3 or an atom like it attacks, and parts from 4. Protons on N, O, S and halogens are free to move, so the names are of the starting forms.", "total_charge": 0, "method": {"search": "A learned potential (OrbMol-v2), with a correction for the solvent that we fitted to DFT, searched at random for the complexes, intermediates and saddles, with protons passing directly or by way of the other molecules. It kept only paths on which the named etchant breaks the named bond, though a water may bind the centre too, and which leave the cluster's other bonds whole. So an attack by another of the molecules, on another bond or on a capping group may be faster. Most of that search ran on a quicker network that we taught to copy the potential, which then refined the lowest. All structures are closed shells, so no path by way of radicals, or of the solid's own electrons and holes, was searched.", "structures_and_vibrations": "B3LYP-D4 in PySCF, in a C-PCM continuum of water with SMD's radii (but at least 2 Å for metals), then converged the lowest candidates, followed each saddle downhill to both its ends by relaxations in short steps, and gave the vibrations, by differences of its forces. Its basis is def2-SVP on H to F, and def2-TZVP on heavier atoms without the main groups' f functions, with diffuse functions on N, chalcogens and halogens. Every structure, vibration and energy here is from DFT or beyond. ", "energies": "Final energies are single points by PySCF, in the def2-TZVPD basis with density fitting, in SMD's continuum of water at 25 °C, with SMD18's radii for Br and I and at least 2 Å for each metal. Elements past Kr have def2's scalar-relativistic core potentials, and there is no other relativity, no spin–orbit coupling and no counterpoise correction. The second continuum is C-PCM, with 1.2 times the van der Waals radii (1.32 Å for H, and at least 2.4 Å for metals) and no surface tensions. The values in a vacuum are on the same structures. There most ions with two or more negative charges don't bind their last electrons, which only the basis holds in. CCSD(T) is a composite estimate of its basis limit in a vacuum, with ωB97M-V's solvation energy added: Hartree–Fock in quadruple zeta, MP2's correlation extrapolated from triple and quadruple zeta (both by PySCF), and Psi4's DLPNO-CCSD(T) less its local MP2 in triple zeta, with its normal cut-offs, but for a tight one on pairs and looser ones on triples. The bases are jun-cc-pV(n+d)Z for H, B to F and Al to Cl, cc-pwCVnZ for the d block, and aug-cc-pwCVnZ less its highest diffuse shell for the heavier p block, with core potentials from Cu on. The d block's outer cores and the heavier p block's d shells are correlated, and other cores are frozen. On 14 small reactions of ours, the local approximation was 0.014 eV (0.6% of their mean size) from canonical CCSD(T) on average, and at most 0.04 eV (3%), and bound every complex a little too weakly.", "charges_and_bond_orders": "Charges, Wiberg's bond orders (both in intrinsic atomic orbitals) and frontier levels are ωB97M-V's in SMD. Atoms are numbered by their lines in that point's own structure, and angles are in degrees.", "free_energies": "A free energy adds to each method's energy the zero-point and thermal terms of a rigid rotor and harmonic oscillator, with Grimme's free-rotor entropy for soft modes, at 1 mol/L. Each state is the lowest arrangement that was found for it, with no symmetry number or entropy of conformers, so values are for one bond. Changes of conformer and of hydrogen bonds, the moves of protons away from an intermediate's centre or within the reactants' and products' complexes, and a metal's uptake of water are all taken to be fast.", "barriers_and_rates": "The barrier is the largest rise in free energy along the path, from the separate reactants, their complex, or any intermediate that is reached before that rise's top. B3LYP-D4, with estimated thermal terms, judges which minima off the path are so reached. But where such a minimum seemed deep enough to raise the barrier, and its way in lay within about 30 kJ/mol of that top, ωB97M-V at 25 °C settles it for all methods. Every method's barrier is along the path that is lowest by ωB97M-V, which needn't be its own lowest. Rates are Eyring's, with no tunnelling or recrossing. The continuum is that of pure water at 25 °C at every temperature, which is a rough stand-in for a hot or concentrated bath, and its own entropy is counted in the energy. Bringing molecules together costs a gas's entropy here, so a barrier from the separate reactants probably grows too fast with temperature, by roughly 15 kJ/mol in 100 K, and these rates give no reliable activation energy."}, "known_errors": "These calculations missed their check against measurements, in every method. On 31 measured rates of molecules in water, ωB97M-V's barriers are 13 kJ/mol (17%) off on average, which is over a hundredfold in rate. It orders 49 of 53 clearly different pairs of molecules' rates rightly, but its differences are about as far off as the measured ones are large. Against 19 etch rates of Si, Ge and their compounds, each taken as one site's barrier, it's 27 kJ/mol (30%) off, and orders only 16 of 21 clear pairs rightly, so it doesn't predict selectivities. Its 22 activation energies are 30 kJ/mol (51%) too low on average. No molecule tested an oxidation, fluoride's attack on Si, or any bond of Si or Ge but Si–O, and nothing tested HfO₂, ZrO₂, a low-k film or any III–V compound but AlN. For bonds of Ge, ωB97M-V rightly makes SiGe slower than Si in TMAH, but with a barrier 40 kJ/mol (46%) too high. That of Ge in H₂O₂ is 57 (83%) too high, which wrongly makes it slower than Si there, though it really etches far faster. In our oxidations by peroxides, ωB97M-V is on average 14 kJ/mol (about 12% of the barrier) above CCSD(T) at 100 highest saddles whose O–O is over 1.7 Å, by up to 49, but on average level with it at 292 shorter ones. So a barrier with a long O–O is probably too high, and its choice between two mechanisms with unlike O–O lengths is unreliable. The products' complex is the lowest oxidised form that was found, which may lie further steps beyond the last saddle. In our own tests, three new searches in place of the one, with an earlier and less thorough way of following them up, moved 102 barriers by 4 kJ/mol (6%) on average, 13 of them by over 10, and by at most 26. Converging and vibrating the structures again in a triple-zeta basis on every atom moved 21 smaller cases' barriers by 1.2 kJ/mol (1.4%) on average, and by at most 4. The forces leave out the grid's response. Adding it, on a finer grid, moved 34 structures' free energies by 0.3 kJ/mol on average (0.4% of a typical barrier), and by at most 3.", "separate_reactants": {"about": "The zero of every level is the cluster alone at 1 mol/L, and the etchant together with its waters at 1 mol/L, each in the continuum.", "cluster": {"centre": "Si2", "centre's_charge": 0.66, "centre's_neighbours": [{"atoms": "Si2–Ge5", "group": "GeH₃, which leaves", "length_ang": 2.396, "bond_order": 0.96, "charge": 0.22}, {"atoms": "Si2–F1", "group": "F", "length_ang": 1.655, "bond_order": 0.59, "charge": -0.59, "hydrogen_bonds_accepted": 0, "angle_from_the_leaving_atom": 107}, {"atoms": "Si2–Ge3", "group": "GeH₃", "length_ang": 2.396, "bond_order": 0.96, "charge": 0.22, "angle_from_the_leaving_atom": 111}, {"atoms": "Si2–Ge4", "group": "GeH₃", "length_ang": 2.395, "bond_order": 0.96, "charge": 0.22, "angle_from_the_leaving_atom": 112}], "highest_filled_eV": -9.369, "lowest_empty_eV": 0.853}, "etchant_with_its_waters": {"molecules": "H₂O₂ + 3 H₂O", "highest_filled_eV": -10.452}}, "mechanism": "oxidation in several steps", "lowest_path_found": [{"point": "the reactants' complex", "molecules": "Ge₃SiH₉F + H₂O₂ + 3 H₂O", "free_energy_at_25_C_kJ_per_mol": {"ωB97M-V": 25.3, "PBE0-D3(BJ)": 30.3, "r²SCAN-D4": 27.9, "LC-ωPBE-D3(BJ)": 28.5, "ωB97M-V in C-PCM": 25.5}, "energy_without_thermal_terms_by_ωB97M-V_kJ_per_mol": -29.5, "centre": "Si2", "centre's_charge": 0.65, "centre's_neighbours": [{"atoms": "Si2–Ge5", "group": "GeH₃, which leaves", "length_ang": 2.398, "bond_order": 0.96, "charge": 0.23}, {"atoms": "Si2–F1", "group": "F", "length_ang": 1.669, "bond_order": 0.56, "charge": -0.61, "hydrogen_bonds_accepted": 0, "angle_from_the_leaving_atom": 104}, {"atoms": "Si2–Ge3", "group": "GeH₃", "length_ang": 2.398, "bond_order": 0.96, "charge": 0.23, "angle_from_the_leaving_atom": 115}, {"atoms": "Si2–Ge4", "group": "GeH₃", "length_ang": 2.399, "bond_order": 0.96, "charge": 0.22, "angle_from_the_leaving_atom": 114}]}, {"point": "saddle 1", "what": "Between the two ends of its descents, Si2–O6 forms and H20 moves from O6 to O9.", "unstable_mode_per_cm": "444i", "that_mode_mostly_changes": ["O6–H20", "O9–H20"], "free_energy_at_25_C_kJ_per_mol": {"ωB97M-V": 46.8, "PBE0-D3(BJ)": 48.9, "r²SCAN-D4": 38.4, "LC-ωPBE-D3(BJ)": 48.5, "ωB97M-V in C-PCM": 53.8}, "energy_without_thermal_terms_by_ωB97M-V_kJ_per_mol": -5.8, "note": "By ωB97M-V, with the thermal terms, it lies under a neighbouring minimum, and so is no barrier from that side.", "centre": "Si2", "centre's_charge": 0.69, "centre's_neighbours": [{"atoms": "Si2–Ge5", "group": "GeH₃, which leaves", "length_ang": 2.404, "bond_order": 0.93, "charge": 0.2}, {"atoms": "Si2–F1", "group": "F", "length_ang": 1.753, "bond_order": 0.43, "charge": -0.66, "hydrogen_bonds_accepted": 0, "angle_from_the_leaving_atom": 91}, {"atoms": "Si2–Ge3", "group": "GeH₃", "length_ang": 2.397, "bond_order": 0.95, "charge": 0.21, "angle_from_the_leaving_atom": 120}, {"atoms": "Si2–Ge4", "group": "GeH₃", "length_ang": 2.399, "bond_order": 0.94, "charge": 0.19, "angle_from_the_leaving_atom": 120}, {"atoms": "Si2–O6", "group": "O(O)", "length_ang": 2.025, "bond_order": 0.34, "charge": -0.46, "hydrogen_bonds_accepted": 1, "angle_from_the_leaving_atom": 85}], "other_changing_bonds": [{"atoms": "O6–H20", "length_ang": 1.257, "bond_order": 0.38}, {"atoms": "O9–H20", "length_ang": 1.167, "bond_order": 0.46}], "other_imaginary_modes_counted_as_real_per_cm": ["44i"]}, {"point": "intermediate 1", "what": "an adduct", "molecules": "Ge₃SiH₁₀O₂F⁻ + H₃O⁺ + 2 H₂O", "free_energy_at_25_C_kJ_per_mol": {"ωB97M-V": 53.3, "PBE0-D3(BJ)": 55.3, "r²SCAN-D4": 44.6, "LC-ωPBE-D3(BJ)": 56.5, "ωB97M-V in C-PCM": 63.7}, "energy_without_thermal_terms_by_ωB97M-V_kJ_per_mol": -7.7, "centre": "Si2", "centre's_charge": 0.72, "centre's_neighbours": [{"atoms": "Si2–Ge5", "group": "GeH₃, which leaves", "length_ang": 2.4, "bond_order": 0.94, "charge": 0.19}, {"atoms": "Si2–F1", "group": "F", "length_ang": 1.775, "bond_order": 0.41, "charge": -0.67, "hydrogen_bonds_accepted": 0, "angle_from_the_leaving_atom": 91}, {"atoms": "Si2–Ge3", "group": "GeH₃", "length_ang": 2.409, "bond_order": 0.91, "charge": 0.18, "angle_from_the_leaving_atom": 121}, {"atoms": "Si2–Ge4", "group": "GeH₃", "length_ang": 2.402, "bond_order": 0.94, "charge": 0.18, "angle_from_the_leaving_atom": 119}, {"atoms": "Si2–O7", "group": "O(O)", "length_ang": 1.924, "bond_order": 0.41, "charge": -0.5, "hydrogen_bonds_accepted": 1, "angle_from_the_leaving_atom": 92}]}, {"point": "saddle 2", "what": "Between the two ends of its descents, Ge5–O7 forms, Si2–Ge5 breaks and O6–O7 breaks.", "unstable_mode_per_cm": "431i", "that_mode_mostly_changes": ["O6–O7", "Ge5–O7"], "free_energy_at_25_C_kJ_per_mol": {"ωB97M-V": 89.3, "PBE0-D3(BJ)": 84.2, "r²SCAN-D4": 54.6, "LC-ωPBE-D3(BJ)": 108.3, "ωB97M-V in C-PCM": 84.5}, "energy_without_thermal_terms_by_ωB97M-V_kJ_per_mol": 38.0, "centre": "Si2", "centre's_charge": 0.82, "centre's_neighbours": [{"atoms": "Si2–Ge5", "group": "GeH₃, which leaves", "length_ang": 2.469, "bond_order": 0.77, "charge": 0.22}, {"atoms": "Si2–F1", "group": "F", "length_ang": 1.755, "bond_order": 0.42, "charge": -0.66, "hydrogen_bonds_accepted": 0, "angle_from_the_leaving_atom": 87}, {"atoms": "Si2–Ge3", "group": "GeH₃", "length_ang": 2.401, "bond_order": 0.93, "charge": 0.17, "angle_from_the_leaving_atom": 121}, {"atoms": "Si2–Ge4", "group": "GeH₃", "length_ang": 2.401, "bond_order": 0.93, "charge": 0.17, "angle_from_the_leaving_atom": 121}, {"atoms": "Si2–O7", "group": "O(O)", "length_ang": 1.795, "bond_order": 0.53, "charge": -0.54, "hydrogen_bonds_accepted": 0, "angle_from_the_leaving_atom": 74}], "other_changing_bonds": [{"atoms": "Ge5–O7", "length_ang": 2.628, "bond_order": 0.14}, {"atoms": "O6–O7", "length_ang": 1.609, "bond_order": 0.78}]}, {"point": "the products' complex", "molecules": "Ge₃SiH₉OF + 4 H₂O", "free_energy_at_25_C_kJ_per_mol": {"ωB97M-V": -423.1, "PBE0-D3(BJ)": -403.8, "r²SCAN-D4": -414.6, "LC-ωPBE-D3(BJ)": -415.6, "ωB97M-V in C-PCM": -409.6}, "energy_without_thermal_terms_by_ωB97M-V_kJ_per_mol": -485.0, "centre": "Si2", "centre's_charge": 1.15, "centre's_neighbours": [{"atoms": "Si2–Ge5", "group": "GeH₃(O), which leaves", "length_ang": 3.217, "bond_order": 0, "charge": 0.82}, {"atoms": "Si2–F1", "group": "F", "length_ang": 1.652, "bond_order": 0.58, "charge": -0.58, "hydrogen_bonds_accepted": 1}, {"atoms": "Si2–Ge3", "group": "GeH₃", "length_ang": 2.399, "bond_order": 0.92, "charge": 0.18}, {"atoms": "Si2–Ge4", "group": "GeH₃", "length_ang": 2.4, "bond_order": 0.93, "charge": 0.19}, {"atoms": "Si2–O6", "group": "O(Ge)", "length_ang": 1.632, "bond_order": 0.81, "charge": -0.95, "hydrogen_bonds_accepted": 1}]}], "barrier": {"at_25_C_kJ_per_mol": {"ωB97M-V": 89.3, "PBE0-D3(BJ)": 84.2, "r²SCAN-D4": 54.6, "LC-ωPBE-D3(BJ)": 108.3, "ωB97M-V in C-PCM": 84.5}, "range_over_the_methods_kJ_per_mol": 53.7, "that_range_as_percent_of_ωB97M-V's_barrier": 60, "by_ωB97M-V_it_runs": "from the separate reactants to saddle 2", "its_parts_by_ωB97M-V_kJ_per_mol": {"energy_in_a_vacuum": 45.6, "the_continuum": -7.6, "zero_point_energy": -1.8, "thermal_enthalpy": 0.3, "minus_T_times_entropy": 52.8}, "the_same_rise_by_the_structures'_B3LYP-D4_kJ_per_mol": 83.7}, "rates": [{"celsius": 25, "barrier_by_ωB97M-V_kJ_per_mol": 89.3, "log10_of_the_rate_per_second_with_1_mol_per_L_of_etchant": {"ωB97M-V": -2.8, "PBE0-D3(BJ)": -2.0, "r²SCAN-D4": 3.2, "LC-ωPBE-D3(BJ)": -6.2, "ωB97M-V in C-PCM": -2.0}, "log10_of_the_dilute_rate_constant_from_the_separate_reactants_by_ωB97M-V_L_per_mol_s": -2.8}, {"celsius": 80, "barrier_by_ωB97M-V_kJ_per_mol": 99.7, "log10_of_the_rate_per_second_with_1_mol_per_L_of_etchant": {"ωB97M-V": -1.9, "PBE0-D3(BJ)": -1.1, "r²SCAN-D4": 3.3, "LC-ωPBE-D3(BJ)": -4.7, "ωB97M-V in C-PCM": -1.2}}], "net_reaction": {"about": "That bond's reaction with the neutral reagent, between separate molecules in the continuum with no explicit water, each at 1 mol/L but for water, which is pure. The path's own products may differ from these, as by taking up water. Against eight measured equilibria, ωB97M-V's net reactions are 28 kJ/mol (109%) too favourable for the four in which HF replaces a borate's OH, and 6 (47%) off on average for the rest.", "smiles": "F[Si]([GeH3])([GeH3])[GeH3] + OO >> F[Si]([GeH3])([GeH3])[O][GeH3] + O", "free_energy_at_25_C_kJ_per_mol": {"ωB97M-V": -448.8, "PBE0-D3(BJ)": -426.3, "r²SCAN-D4": -438.0, "LC-ωPBE-D3(BJ)": -442.1, "CCSD(T)": -454.6, "ωB97M-V in C-PCM": -446.6}, "energy_without_thermal_terms_by_ωB97M-V_kJ_per_mol": -463.4}, "other_saddles_or_held_points": {"about": "These are the structures' own B3LYP-D4 energies, with no thermal terms, above the reactants' complex. None is on the paths above.", "list": [{"between": ["the reactants' complex", "the products' complex"], "is_a_saddle": true, "energy_kJ_per_mol": 68.2, "changing_bonds_ang": ["Si–Ge 2.54", "Ge–O 2.54", "O–O 1.73", "O–H 1.54", "O–H 1.36", "O–H 1.03", "O–H 1.09"]}]}, "starts_in_the_search": 8332, "series": ["Si–GeH₃, with F or GeH₃ on the centre, in which what changes is the number of GeH₃ groups on the centre", "MF with three M′H₃ groups, one of which leaves, in which what changes is the elements M and M′", "Si(GeH₃)₂F–GeH₃ with each etchant"], "structures_ang": {"the separate cluster": ["F 1.258 -1.855 0.290", "Si 0.337 -0.497 0.077", "Ge -1.659 -1.155 -1.074", "Ge 1.637 1.043 -1.218", "Ge -0.161 0.382 2.250", "H -2.475 -2.159 -0.235", "H -1.324 -1.802 -2.434", "H -2.522 0.098 -1.321", "H 2.942 1.413 -0.484", "H 1.994 0.439 -2.591", "H 0.812 2.326 -1.440", "H 1.132 0.722 3.018", "H -0.990 1.671 2.082", "H -0.981 -0.627 3.080"], "the reactants' complex": ["F -3.507 -0.238 -1.454", "Si -1.862 -0.172 -1.175", "Ge -1.181 -2.470 -1.225", "Ge -1.700 0.862 0.984", "Ge -1.022 1.170 -2.977", "O 0.937 0.049 -0.878", "O 1.956 -0.938 -0.631", "O 1.354 -1.596 1.945", "O 1.977 0.975 2.820", "O 2.052 2.134 0.347", "H -0.108 -2.726 -2.301", "H -2.409 -3.350 -1.554", "H -0.625 -2.925 0.139", "H -1.059 -0.079 2.021", "H -3.122 1.214 1.480", "H -0.880 2.165 0.935", "H -2.207 1.744 -3.787", "H -0.188 2.356 -2.453", "H -0.145 0.341 -3.937", "H 1.327 0.877 -0.469", "H 1.744 -1.245 0.289", "H 0.414 -1.839 1.989", "H 1.831 -2.350 2.327", "H 1.245 1.311 3.359", "H 1.720 0.052 2.593", "H 2.018 1.793 1.278", "H 1.439 2.884 0.333"], "saddle 1": ["F 2.062 -1.469 -1.919", "Si 0.990 -0.300 -1.173", "Ge 0.780 0.968 -3.197", "Ge -0.621 -2.005 -0.671", "Ge 2.669 0.295 0.441", "O -0.135 1.097 -0.231", "O -1.458 1.213 -0.813", "O -3.228 0.795 1.392", "O -0.670 0.812 2.115", "O 0.318 -1.514 2.910", "H -0.202 0.303 -4.191", "H 2.145 1.045 -3.923", "H 0.292 2.420 -2.982", "H 0.079 -3.192 0.036", "H -1.236 -2.584 -1.969", "H -1.793 -1.571 0.234", "H 3.010 -0.933 1.321", "H 3.977 0.684 -0.290", "H 2.312 1.453 1.397", "H -0.373 0.944 0.994", "H -1.436 2.111 -1.190", "H -2.838 0.997 0.515", "H -3.741 1.583 1.629", "H -1.666 0.760 2.077", "H -0.326 -0.082 2.420", "H -0.141 -2.257 2.485", "H 1.231 -1.576 2.584"], "intermediate 1": ["F -1.563 -1.258 -2.334", "Si -1.020 -0.818 -0.703", "Ge 0.744 -2.448 -0.879", "Ge -0.648 1.435 -1.448", "Ge -3.158 -1.417 0.207", "O -1.036 0.575 1.744", "O -0.306 -0.478 1.051", "O 3.017 0.655 -1.109", "O 0.956 2.476 2.391", "O 2.031 0.392 1.277", "H 1.642 -2.631 0.367", "H 1.687 -2.083 -2.055", "H 0.154 -3.838 -1.219", "H -1.959 2.093 -1.946", "H -0.027 2.400 -0.413", "H 0.310 1.436 -2.669", "H -3.662 -2.746 -0.409", "H -3.170 -1.603 1.744", "H -4.244 -0.362 -0.120", "H 2.511 1.299 -1.632", "H 2.884 -0.190 -1.571", "H 0.115 1.985 2.254", "H -1.453 0.087 2.476", "H 1.814 1.297 1.679", "H 2.418 0.530 0.345", "H 0.887 3.256 1.817", "H 1.075 -0.040 1.157"], "saddle 2": ["F -0.566 2.547 2.732", "Si -0.352 1.457 1.373", "Ge -2.536 1.963 0.511", "Ge 1.499 2.738 0.539", "Ge -0.020 -0.337 3.036", "O -0.096 0.165 -1.170", "O -0.060 -0.039 0.425", "O 0.843 -3.306 -2.231", "O -1.481 -1.837 -1.915", "O 2.113 -0.877 -1.878", "H -3.617 1.790 1.607", "H -2.971 1.078 -0.682", "H -2.646 3.435 0.040", "H 2.172 2.152 -0.724", "H 1.086 4.191 0.194", "H 2.611 2.860 1.612", "H -1.285 -0.354 3.928", "H 0.251 -1.792 2.601", "H 1.167 0.101 3.929", "H 0.843 -0.183 -1.436", "H -2.037 -2.207 -1.211", "H 0.979 -3.763 -3.077", "H 1.009 -3.982 -1.553", "H -0.734 -0.601 -1.451", "H -0.741 -2.480 -2.035", "H 2.769 -0.913 -1.163", "H 1.800 -1.805 -2.001"], "the products' complex": ["F 0.826 -0.335 -1.662", "Si -0.280 0.804 -1.204", "Ge -1.536 1.298 -3.188", "Ge 0.963 2.634 -0.272", "Ge -2.646 -1.005 0.010", "O -1.195 0.130 -0.033", "O 0.268 -2.813 1.888", "O 2.316 -1.963 0.229", "O 2.720 0.114 2.002", "O -0.003 -0.137 2.530", "H -2.707 2.241 -2.847", "H -0.624 2.001 -4.214", "H -2.101 0.014 -3.827", "H 2.474 2.325 -0.282", "H 0.721 3.905 -1.109", "H 0.517 2.903 1.177", "H -2.091 -2.410 -0.255", "H -3.194 -0.823 1.427", "H -3.592 -0.511 -1.091", "H -0.523 -3.070 1.389", "H 0.085 -1.889 2.193", "H 1.874 -1.517 -0.513", "H 1.578 -2.353 0.757", "H 2.956 0.912 1.506", "H 2.676 -0.604 1.323", "H -0.432 0.085 1.679", "H 0.951 0.065 2.385"]}, "run_times": ["search by a learned potential (OrbMol-v2) plus a model of solvation (27 atoms): 859 s on 32 vCPUs (AMD EPYC).", "convergence of saddles, with the descents to their ends, by B3LYP-D4 in C-PCM water, in PySCF, 3 runs (27 atoms): 1,078 to 2,886 s each on 16 vCPUs (AMD EPYC).", "relaxation of the lowest candidates by B3LYP-D4 in C-PCM water, in PySCF, 3 runs (27 atoms): 568 to 850 s each on 16 vCPUs (AMD EPYC).", "vibrations by B3LYP-D4 in C-PCM water, in PySCF, 5 runs (27 atoms): 631 to 883 s each on 32 vCPUs (AMD EPYC).", "def2-TZVPD single points in PySCF, in four functionals in SMD water, and in ωB97M-V also in C-PCM and a vacuum, 7 runs (27 atoms): 558 to 898 s each on 8 vCPUs (AMD EPYC, Intel Xeon).", "search by a learned potential (OrbMol-v2) plus a model of solvation, 3 runs (13 to 15 atoms): 29 to 164 s each on 16 vCPUs (AMD EPYC).", "relaxation of the lowest candidates by B3LYP-D4 in C-PCM water, in PySCF, 2 runs (14 to 15 atoms): 53 to 250 s each on 8 vCPUs (AMD EPYC).", "vibrations by B3LYP-D4 in C-PCM water, in PySCF, 2 runs (14 to 15 atoms): 183 to 313 s each on 16 vCPUs (AMD EPYC, Intel Xeon).", "relaxation of the lowest candidates by B3LYP-D4 in C-PCM water, in PySCF, 3 runs (3 to 13 atoms): 17 to 130 s each on 4 vCPUs (AMD EPYC).", "vibrations by B3LYP-D4 in C-PCM water, in PySCF, 3 runs (3 to 13 atoms): 7 to 184 s each on 4 vCPUs (AMD EPYC, Intel Xeon).", "search by a learned potential (OrbMol-v2) plus a model of solvation, 2 runs (3 to 4 atoms): 10 to 60 s each on 4 vCPUs (AMD EPYC).", "def2-TZVPD single points in PySCF, in four functionals in SMD water, and in ωB97M-V also in C-PCM and a vacuum, 5 runs (3 to 15 atoms): 18 to 248 s each on 4 vCPUs (AMD EPYC, Intel Xeon)."]}